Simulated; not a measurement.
{"formula": "Sn", "space_group": "I4_1/amd", "property": "vacancy", "of": {"defect": "Sn vacancy", "charge": 0}, "method": {"name": "r²SCAN supercell, relaxed in a fixed cell", "program": "dft", "known_error": "In 25 pure metals the vacancy's energy was 0.3 eV from the measured one on average and up to 1.1 eV off; no alloy or metallic compound was checked, and of magnetic compounds only two oxides, whose O vacancies were 0.3 and 0.9 eV too high."}, "notes": ["It is in a supercell of 48 atoms that repeats every 11.8 Å.", "Its cell was run without spin, so no moment was looked for.", "The values leave out spin–orbit coupling.", "The remaining notes are on the crystal's structure and ground state.", "A real form can lie above another if it is made at high pressure or temperature. DFT can also misrank two forms, as r²SCAN puts rutile above anatase, and hcp Co above bcc.", "r²SCAN puts grey tin, the reference for Sn, about 0.1 eV per atom too far below white tin, the metal (against the real difference in Mehl et al., arXiv:2010.07168). So a metal's formation energy can be about 0.1 eV too high for each Sn atom, as our fit to measured intermetallics also finds, with a wide scatter. That changes its energy above the hull only where elemental Sn is a competing phase."], "caution": "The crystal's structure or ground state is in some doubt; see the notes after the results.", "structure": {"origin_choice": 2, "cell": {"a": 5.881, "c": 3.19}, "sites": [["Sn", "4a", 0, 0.75, 0.125]], "relaxed_in": "r²SCAN", "starting_structure": "a measured one from the Crystallography Open Database"}, "values": {"formation_energy_with_its_atom_put_in_its_element_eV": 0.69, "the_same_with_no_atom_moved_eV": 0.81, "formation_energy_with_its_atom_put_in_this_form_of_it_eV": 0.81, "element_as": "grey Sn (space group Fd-3m)", "change_of_net_moment_muB": null}, "measured": ["The measured formation enthalpy of a vacancy is 0.54 eV, by Doppler broadening of positron annihilation (quoted from Kraftmakher's compilation).", "Measured on Sn (I41/amd): vacancy formation energy 0.51 eV (assignment to single vacancy uncertain).", "Measured on Sn (β, I41/amd): vacancy formation energy 0.51 eV."], "ground_state": {"method": "r²SCAN", "program": "dft", "energy_above_hull_meV_per_atom": 126, "magnetic_order": "none"}, "notes_on_the_results": {"notes": ["Relaxing moves the nearest atoms: 6 Sn by 0.02 Å outwards on average.", "A learned potential (PET-OMat) gave DFT its first guess. It also pushed the atoms around this vacancy to look for other minima, and the lowest that it reached in that way led DFT to the same energy as another starting structure.", "The remaining notes are on the crystal's structure and ground state.", "Another structure of this formula, a measured one (COD 9008568) in space group Fd-3m, lies 126 meV per atom below the crystal."]}, "run_times": {"this_property": ["The learned potential PET-OMat, relaxations of a supercell with a vacancy (47 atoms, 1 defect position): 44 s on 16 vCPUs (AMD EPYC).", "r²SCAN relaxation in a fixed cell, 3 runs (16 k-points): from 2.2 min (47 atoms, 3 steps) to 11 min (47 atoms, 8 steps) on 16 vCPUs (AMD EPYC), summing to 16 min.", "r²SCAN single point, 2 runs (2 atoms): 1 s (384 k-points) and 5 s (3,000 k-points) on 4 vCPUs (AMD EPYC).", "r²SCAN single point, 2 runs (47 atoms): 22 s (16 k-points) and 95 s (5×5×5 k-mesh) on 16 vCPUs (AMD EPYC).", "Together these used 4.9 vCPU-hours.", "Its runs, timed or not, include those on the perfect crystal, but not any shared ones behind its element's energy."]}}